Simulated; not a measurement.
{"formula": "Mn3GeN", "space_group": "Pm-3m", "property": "electric field gradients and quadrupole couplings", "method": {"name": "r²SCAN", "program": "dft", "known_error": "In our tests on 74 crystals, none a known magnet or with a U, 83 quadrupole couplings lay typically 10% from the measured ones, but small ones can be far off, and in four salts with nearly degenerate d orbitals Fe's Mössbauer splittings were mostly 1.6 to 3 times too large."}, "notes": ["The gradients are for atoms at rest. Vzz is the tensor's principal value of largest size. A coupling is the size of eQVzz/h, for the isotope's tabulated quadrupole moment Q (Stone, IAEA, INDC(NDS)-0833, 2021).", "The remaining notes are on the crystal's structure and ground state.", "r²SCAN can give a metal moments that are too large, or that the real one lacks, and can choose the wrong order.", "r²SCAN's large moments on Mn made several metals' volumes over 5% too large in our tests."], "caution": "Some of these results are doubtful; see the notes after them.", "structure": {"cell": {"a": 4.003}, "sites": [["Mn", "3c", 0, 0.5, 0.5], ["Ge", "1a", 0, 0, 0], ["N", "1b", 0.5, 0.5, 0.5]], "relaxed_in": "r²SCAN", "starting_structure": "a calculated one from the Open Quantum Materials Database"}, "values": {"sites": {"Mn": {"Vzz_1e21_V_per_m2": -8.32, "asymmetry": 0.12, "Vzz_axis": "along ⟨100⟩ (towards a neighbouring N)", "isotope": "55Mn", "quadrupole_coupling_size_MHz": 66.4, "highest_NQR_line_MHz": 19.9}, "Ge": {"Vzz_1e21_V_per_m2": 5.36, "asymmetry": 0.0, "isotope": "73Ge", "quadrupole_coupling_size_MHz": 25.4, "highest_NQR_line_MHz": 4.23}, "N": {"Vzz_1e21_V_per_m2": 0.16, "asymmetry": 0.0, "isotope": "14N", "quadrupole_coupling_size_MHz": 0.078, "highest_NQR_line_MHz": 0.058}}}, "ground_state": {"method": "r²SCAN", "program": "dft", "energy_above_hull_meV_per_atom": 29, "magnetic_order": "ferrimagnetic"}, "notes_on_the_results": {"notes": ["Among the atoms of Mn, Vzz lies along 3 different directions.", "By Löwdin's projections, Mn's d orbitals hold 5.59 electrons, and dxy + dx²−y² − (dxz + dyz)/2 − dz² is +0.05, with z along the axis of Vzz. These counts move charge from anions to cations, so they compare only between sites with like neighbours, and to about 0.03 electron. A positive imbalance makes Vzz more positive, but uneven p orbitals, which aren't counted, often outweigh it.", "At Ge and N, a coarser mesh of k-points may change the gradient by up to a quarter, or by 0.04 × 10²¹ V/m² where it is small.", "The gradients are those of the magnetic state, whose order, uneven filling of the orbitals or slight distortion can give a site a gradient or an asymmetry that the structure's symmetry forbids. Where it makes a site's atoms differ, the largest is given. Vzz runs from −8.32 to −6.54 at Mn. An NQR line leaves out the hyperfine field of that order, which would split it.", "The remaining notes are on the crystal's structure and ground state.", "The crystal lies 29 meV per atom above another structure of this formula, one built by analogy with a form of V₃GeN, in space group Cmcm.", "A non-collinear magnetic order, of which none was calculated, is likely to be lower.", "In its magnetic order, a distortion strains the crystal by up to 0.9%, which is averaged out in the structure that is given."]}, "run_times": {"this_property": ["r²SCAN single point with electric field gradients (5 atoms, 6,144 k-points, spin-polarised): 18 s on 16 vCPUs (AMD EPYC).", "r²SCAN single point with electric field gradients (5 atoms, 2,816 k-points, spin-polarised): 33 s on 4 vCPUs (AMD EPYC).", "r²SCAN single point (5 atoms, 1,296 k-points, spin-polarised): 19 s on 4 vCPUs (AMD EPYC).", "Together these used 8.3 vCPU-minutes."]}}